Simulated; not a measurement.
{"formula": "TlCeSn2Br8", "space_group": "P2/m", "property": "refractive index and optical absorption", "method": {"name": "r²SCAN+U by independent particles, moved to HSE06's gap, without excitons, local fields, phonons or spin–orbit coupling", "program": "dft", "known_error": "We have no test on magnets, and in our tests on 54 other crystals with direct gaps over 1.2 eV, it missed the refractive index measured below the gap by 3% on average."}, "notes": ["In a magnet one shift for all transitions is crude, and those within an ion's own shell, which colour many such crystals, are missing. With Tl, spin–orbit coupling could lower the edge by anything from almost nothing to about 1.2 eV, and no value from this spectrum is corrected for that. If p, d or f levels of Tl form a band edge, spin–orbit coupling mixes them, which can brighten a weak or forbidden transition, though not one that parity forbids, and can shrink the spread between polarisations. r²SCAN+U misplaces the f levels of Ce, so the transitions from or to them are unreliable.", "Spin–orbit coupling, which is left out, splits a partly filled f shell, and may change the gap and this spectrum markedly.", "The onsets share the error of HSE06's gap. We have no test on such magnets, and in our tests on 44 magnetic insulators of 3d metals HSE06 missed the measured gap by 0.7 eV on average.", "Coordinates of k are in the reciprocal axes of the conventional cell.", "The remaining notes are on the crystal's structure and ground state.", "In our tests on UO₂, CeO₂ and CeF₃, the gap in r²SCAN+U was about 1 to 3 eV too narrow (against the measured gaps in Chen and Kaltsoyannis, J. Phys. Chem. C 126, 11426, 2022; Lukens et al., Chemical Science, 2023; and Itoh et al., Journal of Luminescence, 2009).", "r²SCAN+U can choose the wrong magnetic order, or give one to a crystal that really has none."], "caution": "The crystal's structure or ground state is in some doubt; see the notes after the results.", "structure": {"cell": {"a": 6.883, "b": 9.083, "c": 7.229, "beta": 90.95}, "sites": [["Tl", "1a", 0, 0, 0], ["Ce", "1b", 0, 0.5, 0], ["Sn", "2l", 0.5, 0.2443, 0.5], ["Br", "2m", 0.2708, 0, 0.6299], ["Br", "2n", 0.2412, 0.5, 0.6675], ["Br", "4o", 0.2546, 0.2727, 0.1574]], "relaxed_in": "r²SCAN+U (U = 1 eV on Ce)", "starting_structure": "a calculated one from the Alexandria database"}, "values": {"refractive_index_at_long_wavelengths": 2.0, "electronic_permittivity": 4.01, "refractive_index_at_589_nm": 2.08, "refractive_index_at_589_nm_by_polarisation": {"at 43° from a": 2.05, "along b": 2.09, "at 44° from c": 2.1}, "birefringence_at_long_wavelengths": 0.042, "birefringence_at_589_nm": 0.047, "abbe_number": 18, "onset_of_direct_absorption_at_1_per_μm_eV": 3.77, "onset_above_band_gap_eV": 0.67, "onset_of_direct_absorption_at_10_per_μm_eV": 4.38, "direct_absorption_at_589_nm_per_μm": 0, "efficiency_of_an_ideal_solar_cell_0.5_μm_thick_by_direct_absorption_percent": 0.4}, "ground_state": {"method": "r²SCAN+U", "program": "dft", "energy_above_hull_meV_per_atom": 56, "magnetic_order": "ferromagnetic", "kind_of_order_is_decided_in_this_method": false}, "notes_on_the_results": {"notes": ["Every transition is moved up by 1.22 eV, which makes the least direct gap 3.29 eV, as in HSE06. The band gap in HSE06 is 3.11 eV, and without a phonon or the flip of a spin nothing is absorbed between the two.", "The transition across r²SCAN+U's least direct gap, at the zone-boundary point k = (0.5, 0.5, −0.5), is forbidden or nearly so: its Kane energy 2|p|²/m is under 0.01 eV. The first transition at that point whose mean Kane energy is 1 eV or more lies 1.54 eV higher.", "Direct absorption that is under 1 per μm, but can still matter in a thick piece, begins at the least direct gap of 3.29 eV.", "Some polarisation reaches 1 per μm at 3.74 eV, and at 4.30 eV all of them do, a spread of 0.56 eV. The first polarisation lies at 19° from c and the last along b, 90° apart. In between, the strongest absorption falls back to 1.6 per μm, at 4.10 eV.", "Up to 10 eV, the mean ε₂, smoothed by 0.1 eV, has a peak of 6.4 at 6.9 eV.", "Sunlight (AM1.5G) offers 1.3 mA/cm² above the band gap of 3.11 eV, of which a film 500 nm thick on a mirror, with no reflection at its front, absorbs 0.2 by direct transitions. With only the radiative loss of a perfect absorber with that gap, a film's efficiency would be 0.4%.", "The remaining notes are on the crystal's structure and ground state.", "The magnetic order is undecided, since the lowest states are too close to rank with confidence."]}, "run_times": {"this_property": ["HSE06 single point with band energies (12 atoms, 20 k-points, bands at 8 k-points, spin-polarised): 11 min on 16 vCPUs (Intel Xeon).", "r²SCAN+U single point with independent-particle optics, 2 runs (12 atoms, 96 k-points, spin-polarised): 76 s (1 k-point for the optics, 38 empty bands) and 11 min (89 empty bands, k·p interpolation between the k-points) on 16 vCPUs (Intel Xeon).", "Together these used 6.1 vCPU-hours."]}}